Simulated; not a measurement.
{"formula": "Ag2Br3", "space_group": "C2/m", "property": "plasma frequency and Fermi velocity", "method": {"name": "r²SCAN+rVV10", "program": "The DFT code and BoltzTraP2 26.3.1", "known_error": "In our tests on 28 metals, its plasma frequencies missed the measured ones by 13% in the median and were mostly too high, most of all in the magnets Fe and FeSn, at 1.7 and 2.6 times the measured."}, "notes": ["BoltzTraP2 interpolated the bands from 639 irreducible k-points. The sums over the Fermi surface are at 300 K, without spin–orbit coupling. The plasma frequency is Drude's, unscreened. All electrons are taken to have one mean free path λ, which isn't calculated. Correlations that make electrons heavier are left out.", "These are the figures of the magnetic order that is given, and can change much with that order.", "The remaining notes are on the crystal's structure and ground state.", "Without a U, r²SCAN+rVV10 can turn an insulating oxide or halide with moments into a metal.", "r²SCAN+rVV10 can give a metal moments that are too large, or that the real one lacks, and can choose the wrong order."], "caution": "The crystal's structure or ground state is in some doubt; see the notes after the results.", "values": {"plasma_frequency_eV": 2.19, "rms_fermi_velocity_1e5_m_per_s": 2.96, "resistivity_times_mean_free_path_1e-16_ohm_m2": 33.3, "lowest_plasma_frequency_eV": 0.51, "highest_plasma_frequency_eV": 3.27, "resistivity_times_mean_free_path_along_best_axis_1e-16_ohm_m2": 16.2, "resistivity_times_mean_free_path_along_worst_axis_1e-16_ohm_m2": 365, "spin_polarisation_of_current_percent": -15}, "structure": {"cell": {"a": 7.163, "b": 11.396, "c": 7.114, "beta": 116.59}, "sites": [["Ag", "2a", 0, 0, 0], ["Ag", "2d", 0, 0.5, 0.5], ["Ag", "4g", 0, 0.3397, 0], ["Br", "4i", 0.2452, 0, 0.7384], ["Br", "8j", 0.2471, 0.168, 0.2498]], "relaxed_in": "r²SCAN+rVV10", "starting_structure": "a calculated one from the Alexandria database"}, "ground_state": {"method": "r²SCAN+rVV10", "program": "dft", "energy_above_hull_meV_per_atom": 3, "magnetic_order": "ferromagnetic", "kind_of_order_is_decided_in_this_method": false}, "notes_on_the_results": {"notes": ["The plasma frequency is 3.27 eV along [101], 1.85 along b and 0.51 along [10−1], with a root mean square of 2.19.", "The resistivity times λ is 16.2 × 10⁻¹⁶ Ω m² along [101], 38.7 along b and 365 along [10−1], with a harmonic mean of 33.3.", "The mean plasma frequency is 1.43 eV for the majority spin and 1.66 eV for the minority spin, which add in squares. In these sums the two spins have 0.19 and 0.35 states per eV and atom, with root-mean-square velocities of 3.26 and 2.78 × 10⁵ m/s. With one relaxation time, the current's spin polarisation is 15%, in favour of the minority spin.", "The remaining notes are on the crystal's structure and ground state.", "The crystal's relaxation began in space group Cm with 10 atoms in the primitive cell, and ended within 0.03 Å of the higher symmetry of space group C2/m.", "The magnetic order is undecided, since the lowest states are too close to rank with confidence."]}, "run_times": {"this_property": ["r²SCAN+rVV10 single point with band energies, 6 runs (10 atoms, 360 k-points, spin-polarised): from 61 s (bands at 88 k-points) to 1.9 min (bands at 320 k-points) on 16 vCPUs, summing to 8.8 min.", "BoltzTraP2, band interpolation and Boltzmann transport, 3 runs (10 atoms, 8 bands): from 3 s (88 irreducible k-points) to 4 s (639 irreducible k-points) on 4 vCPUs (AMD EPYC), summing to 10 s.", "Together these used 2.3 vCPU-hours."]}}